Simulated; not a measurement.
{"formula": "GaAs", "crystal": "GaAs", "space_group": "F-43m", "property": "how much a point defect lowers the lattice thermal conductivity", "of": {"defect": "Hf on Ga's site", "site": "4a (0, 0, 0)", "charge": 0, "unpaired_electrons": 1, "guest's_distance_from_that_site_in_r²SCAN_Å": 0.0, "masses_amu": {"Hf": 178.5, "Ga": 69.7}, "1e20_per_cm3_as_percent_of_the_atoms": 0.23}, "series": ["Defects on Ga's site in GaAs, at a charge of 0, as scatterers of heat", "Hf on Ga's site in GaAs, at each charge, as a scatterer of heat", "Hf on Ga's site in different crystals, at a charge of 0, as a scatterer of heat"], "method": {"programs": "VASP 6.6.1 for the forces, phono3py 4.13 for three-phonon scattering and the Boltzmann equation, FourPhonon 1.3 for four-phonon scattering, and our own scripts for the sum over the three lowest branches, isotope scattering (by Tamura's formula), relaxations, force constants and T-matrix", "steps": ["The defect's spin and starting structure were taken from a separate search of ours in VASP, among several structures. By that search's energies in r²SCAN, set against HSE06's band edges, this is its stable charge for Fermi levels from 1.27 to 1.36 eV above the valence-band top, in a gap of 1.36 eV.", "It was relaxed in r²SCAN in supercells of 64 and 216 sites, and from r²SCAN's structure in HSE06 and in PBEsol in 64, each at that method's own lattice constants, with its spin held. Since one k-point can distort a defect in the small supercell, r²SCAN relaxed it there with 4 symmetric ones, and the force that one alone then leaves was taken out of the other two methods' relaxations. Its distances and stretching constants are given for the large supercell in r²SCAN, and for the small one in the other two. ", "In each of those, force constants were calculated for the guest and its first neighbours, and for any far-moved or spin-bearing atoms and their neighbours, by moves of ±0.02 Å, with symmetry used for equivalent atoms. In r²SCAN's small supercell that was done for the nearest 17 atoms, out to about the second neighbours, and every method takes the outer ones' part from there. HSE06 and PBEsol take the change from the small supercell to the large one from r²SCAN. Further out, to about 11 Å, the change in the force constants comes from the defect's strain and the pure crystal's third-order constants.", "Each phonon's rate of scattering is the T-matrix's, which holds to all orders for one defect in an endless crystal (after Mingo and others, 2010). It's averaged over the defect's orientations, multiplied by the concentration, and added to the phonon's other rates. A rate that is given for a frequency is a weighted mean over the phonons within about 12% of it, each scaled to it as the fourth power (or within about 20% and as the square, for the pure crystal's). So near a sharp resonance it can be far from the rate at that very frequency. Mass and bonds interfere, so their separate parts don't add up to the whole. A resonance here is a frequency at which one scattering channel's phase shift rises through an odd multiple of π/2, where that channel scatters as strongly as it can. It may be sharp or very broad, and is counted only if the shift goes on by at least 0.1π before it falls back. The shifts are found with the crystal's spectrum smoothed over about 0.2% of its highest frequency, so a resonance that needs a sharper feature of that spectrum, such as a flat band's edge, isn't counted. In 200 tests on coarser grids of frequencies and wavevectors, 96% gave the same result within 3%. In the others the lowest resonance moved by up to 60%, or was found on only one grid.", "The pure crystal was relaxed in each method, at 0 K and with no thermal expansion. HSE06's was relaxed in r²SCAN with the hybrid's change in the forces and stress added, as found in a supercell of 64 atoms.", "Its harmonic force constants come from moving each atom by ±0.02 Å, in r²SCAN in a supercell of 216 atoms. HSE06's and PBEsol's are those, plus the method's own difference from r²SCAN in 64 atoms. Each supercell has one k-point, away from Γ, and a cutoff of 420 eV. The host's Ga has its d shell in the PAW core. The dipoles' long-range part has VASP's Born charges in PBEsol, and the electronic permittivity in r²SCAN from our DFT code. It's multiplied by 1.01 in HSE06 and 0.88 in PBEsol, as fitted to their distant force constants.", "Its third- and fourth-order constants were fitted to the forces in small, randomly shaken supercells, in r²SCAN and in PBEsol. HSE06 has no fit of its own. It takes r²SCAN's, with the third order multiplied by 1.03, the ratio of the two methods' cubic forces in one shaken supercell.", "The conductivity is the lattice's alone, with three-phonon, four-phonon and natural isotope scattering, and is a mean over directions unless one is named. Relaxation times were summed over a mesh of 29,791 wavevectors, except in the three lowest branches, which our own script summed over 6,000 distinct ones that crowd towards Γ. There the three- and four-phonon rates are interpolated, with the three-phonon ones near Γ calculated on meshes two and four times as fine. For longer waves than were calculated, both are taken to fall as the square of the frequency. What the full solution of the Boltzmann equation adds to the relaxation times' result was taken from a mesh of 9,261 wavevectors, and the tunnelling between branches was added."], "known_error": "This method missed our pass mark against measurements at 300 K. For 11 impurities that give few free carriers, r²SCAN's added thermal resistivity is typically off by a factor of 1.6, either way, where the mark was 1.5. The worst three are off by 2.5 to 3, and the conductivity itself typically by 22%. Of 21 pairs of their samples that differ clearly, 15 are in the right order. A twelfth impurity gave no result. The change in the force constants is cut off beyond the nearest atoms, in every method alike. Against r²SCAN's own forces for a frozen sound wave, on ten dopants, that put the bonds' part of the scattering off by about 10% in the middle of the acoustic band, and by a typical factor of 1.5 (2.7 at worst) at the lowest frequencies tested, either way. Against published calculations of 12 defects, r²SCAN's added resistivity is within 40% for nine. For three shallow dopants it's about two to four times smaller than theirs, which we haven't explained."}, "results": {"r²SCAN": {"mean_conductivity_at_300_K_W_per_m_K": {"pure": 43.2, "1e17 per cm³": 43.0, "1e18 per cm³": 42.1, "1e19 per cm³": 36.4, "1e20 per cm³": 22.2, "1e21 per cm³": 9.17}, "defects_per_cm3_that_lower_it_by": {"a tenth": 5.2e+18, "half": 1.1e+20}, "with_1e20_defects_per_cm3": {"fall_at_300_K_percent": 49, "added_thermal_resistivity_at_300_K_m_K_per_kW": 22, "conductivity_at_300_K_with_part_of_the_scattering_W_per_m_K": {"the change of mass alone": 28.0, "the change of the bonds alone": 26.0}, "other_conductivities_W_per_m_K": {"at 200 K": {"pure": 70.5, "with_defects": 30.3}, "at 400 K": {"pure": 30.7, "with_defects": 17.6}, "at 600 K": {"pure": 19.0, "with_defects": 12.5}, "with boundaries that limit free paths to 20 nm, at 300 K": {"pure": 7.19, "with_defects": 5.42}, "with boundaries that limit free paths to 100 nm, at 300 K": {"pure": 16.6, "with_defects": 9.89}, "with boundaries that limit free paths to 1000 nm, at 300 K": {"pure": 31.2, "with_defects": 15.3}}, "below_which_half_of_the_heat_is_carried_by_relaxation_times_at_300_K": {"frequency_THz": {"pure": 1.8}, "free_path_nm": {"pure": 190}}, "mean_scattering_rates_of_phonons_at_300_K_per_ns": {"0.5 THz": {"by_the_defects": 0.15, "by_their_mass_alone": 0.029, "by_their_bonds_alone": 0.12, "in_the_pure_crystal": 2.2}, "1 THz": {"by_the_defects": 3.1, "by_their_mass_alone": 0.76, "by_their_bonds_alone": 2.2, "in_the_pure_crystal": 4.8}, "1.5 THz": {"by_the_defects": 90, "by_their_mass_alone": 14, "by_their_bonds_alone": 14, "in_the_pure_crystal": 9.0}, "2 THz": {"by_the_defects": 84, "by_their_mass_alone": 59, "by_their_bonds_alone": 73, "in_the_pure_crystal": 30}, "3 THz": {"by_the_defects": 55, "by_their_mass_alone": 22, "by_their_bonds_alone": 48, "in_the_pure_crystal": 49}, "4 THz": {"by_the_defects": 9.0, "by_their_mass_alone": 7.5, "by_their_bonds_alone": 3.7, "in_the_pure_crystal": 85}}}, "lowest_resonance": {"frequency_THz": 1.5}, "the_guest's_neighbours": [{"to": "4 As", "distance_Å": 2.57, "stretching_constant_eV_per_Å2": 8.5}], "Ga's_neighbours_in_the_pure_crystal": [{"to": "4 As", "distance_Å": 2.46, "stretching_constant_eV_per_Å2": 5.9}], "principal_stiffnesses_against_moving_that_atom_alone_eV_per_Å2": {"Hf": [13.3, 13.8, 13.8], "Ga in the pure crystal": [9.6, 9.6, 9.6]}}, "HSE06": {"mean_conductivity_at_300_K_W_per_m_K": {"pure": 46.9, "1e17 per cm³": 46.8, "1e18 per cm³": 45.7, "1e19 per cm³": 39.1, "1e20 per cm³": 23.4, "1e21 per cm³": 9.71}, "defects_per_cm3_that_lower_it_by": {"a tenth": 4.9e+18, "half": 9.9e+19}, "with_1e20_defects_per_cm3": {"fall_at_300_K_percent": 50, "added_thermal_resistivity_at_300_K_m_K_per_kW": 21, "conductivity_at_300_K_with_part_of_the_scattering_W_per_m_K": {"the change of mass alone": 29.9, "the change of the bonds alone": 28.1}, "other_conductivities_W_per_m_K": {"at 200 K": {"pure": 76.5, "with_defects": 32.0}, "at 400 K": {"pure": 33.4, "with_defects": 18.7}, "at 600 K": {"pure": 20.8, "with_defects": 13.3}, "with boundaries that limit free paths to 20 nm, at 300 K": {"pure": 7.42, "with_defects": 5.62}, "with boundaries that limit free paths to 100 nm, at 300 K": {"pure": 17.3, "with_defects": 10.3}, "with boundaries that limit free paths to 1000 nm, at 300 K": {"pure": 33.3, "with_defects": 15.9}}, "below_which_half_of_the_heat_is_carried_by_relaxation_times_at_300_K": {"frequency_THz": {"pure": 1.8}, "free_path_nm": {"pure": 220}}, "mean_scattering_rates_of_phonons_at_300_K_per_ns": {"0.5 THz": {"by_the_defects": 0.15, "by_their_mass_alone": 0.028, "by_their_bonds_alone": 0.12, "in_the_pure_crystal": 1.9}, "1 THz": {"by_the_defects": 3.1, "by_their_mass_alone": 0.7, "by_their_bonds_alone": 2.2, "in_the_pure_crystal": 4.4}, "1.5 THz": {"by_the_defects": 80, "by_their_mass_alone": 12, "by_their_bonds_alone": 15, "in_the_pure_crystal": 7.9}, "2 THz": {"by_the_defects": 94, "by_their_mass_alone": 63, "by_their_bonds_alone": 61, "in_the_pure_crystal": 27}, "3 THz": {"by_the_defects": 53, "by_their_mass_alone": 22, "by_their_bonds_alone": 44, "in_the_pure_crystal": 50}, "4 THz": {"by_the_defects": 7.4, "by_their_mass_alone": 6.5, "by_their_bonds_alone": 3.4, "in_the_pure_crystal": 70}}}, "lowest_resonance": {"frequency_THz": 1.5}, "the_guest's_neighbours": [{"to": "4 As", "distance_Å": 2.58, "stretching_constant_eV_per_Å2": 8.7}], "Ga's_neighbours_in_the_pure_crystal": [{"to": "4 As", "distance_Å": 2.45, "stretching_constant_eV_per_Å2": 6.1}], "principal_stiffnesses_against_moving_that_atom_alone_eV_per_Å2": {"Hf": [13.3, 14.0, 14.0], "Ga in the pure crystal": [10.0, 10.0, 10.0]}}, "PBEsol": {"no_result": "Relaxed in PBEsol, in the small supercell, its highest filled level reaches the lowest empty one of that spin. Its vibrations would then mix those levels, which force constants don't describe."}}, "agreement": "At 300 K, 1e20 of these defects per cm³ lower the mean conductivity by 49% in r²SCAN and 50% in HSE06. So the methods agree closely on the added resistivity, whose largest value is 1.03 times the smallest. Beside that of the Ga that it replaces, the guest's mean stiffness is 42% higher in r²SCAN and 38% higher in HSE06. In r²SCAN and HSE06 the changes of mass and of the bonds scatter about equally. The lowest resonance is at 1.5 THz in r²SCAN and 1.5 THz in HSE06.", "structure": {"host": {"cell_in_Å": {"r²SCAN": {"a": 5.672}, "HSE06": {"a": 5.667}, "PBEsol": {"a": 5.683}}, "sites_in_r²SCAN": [["Ga", "4a", 0.0, 0.0, 0.0], ["As", "4c", 0.25, 0.25, 0.25]], "starting_structure": "a measured one from the Crystallography Open Database"}, "the_guest's_place_in_r²SCAN_as_fractions_of_the_cell": [0.0, 0.0, 0.0], "nearby_atoms_in_r²SCAN_in_Å_from_the_guest_with_x_along_a_and_y_in_the_plane_of_a_and_b": [["Hf", 0.0, 0.0, 0.0], ["As", 1.49, 1.47, 1.49], ["As", -1.49, 1.47, -1.49], ["As", 1.49, -1.47, -1.49], ["As", -1.49, -1.47, 1.49], ["Ga", 2.87, 2.86, 0.0], ["Ga", -2.87, -2.86, 0.0], ["Ga", 0.0, 2.86, -2.87], ["Ga", 0.0, -2.86, 2.87], ["Ga", 2.87, -2.86, 0.0], ["Ga", 0.0, -2.86, -2.87], ["Ga", -2.87, 2.86, 0.0], ["Ga", 0.0, 2.86, 2.87], ["Ga", -2.88, 0.01, -2.88], ["Ga", 2.88, 0.01, 2.88], ["Ga", 2.88, -0.01, -2.88], ["Ga", -2.88, -0.01, 2.88]]}, "notes": {"on all the methods": ["These values are for this defect alone, spread at random, with no clusters or precipitates. The higher concentrations may be far more than the crystal can dissolve.", "Scattering by the defect's spin, or by its hopping between equivalent distortions, is left out.", "Spin–orbit coupling is left out.", "In r²SCAN, the added resistivity at 1e20 per cm³ changes by 1.1% without the finest mesh of wavevectors, by relaxation times, and by 3.6% if the second neighbours' own force constants come from the strain alone.", "In the small supercell, one k-point leaves a force of up to 0.12 eV/Å in r²SCAN on the structure that was relaxed with several. So the defect feels its periodic images strongly there, and the other methods' differences from r²SCAN are less sure.", "The pure crystal's own force constants and scattering rates were calculated once beforehand, in 113 core-hours, which the runs below leave out."], "on r²SCAN": ["Its highest filled level lies only 0.26 eV below the lowest empty one of that spin. The force constants are sensitive to that gap, and phonons may also scatter by exciting the electrons, which is left out.", "Left free, it lost some of the symmetry of r²SCAN's structure in the small supercell, but gained under 1 meV by that. The single k-point lacks that symmetry too and is the likely cause, so it was relaxed again with the symmetry held, and that is the structure used."], "on HSE06": ["Force constants that should be equal differ from their mean by up to 0.47 eV/Å², or 4.3% of a host atom's stiffness, so they are rough.", "Left free, it lost some of the symmetry of r²SCAN's structure in the small supercell, but gained only 20 meV by that. The single k-point lacks that symmetry too and is the likely cause, so it was relaxed again with the symmetry held, and that is the structure used."]}, "run_times": ["r²SCAN relaxation in VASP, 5 runs (64 to 216 atoms): 189 to 8,844 s each on 32 vCPUs (AMD EPYC).", "r²SCAN relaxation in VASP (64 atoms): 188 s on 16 vCPUs (Intel Xeon).", "r²SCAN force constants in VASP, 4 runs (64 atoms): 5,331 to 9,100 s each on 16 vCPUs (AMD EPYC, Intel Xeon).", "the change in the force constants, and the supercell's stability, 5 runs: 1 to 2 s each on 4 vCPUs (AMD EPYC, Intel Xeon).", "r²SCAN force constants in VASP, 2 runs (216 atoms): 4,986 to 7,136 s each on 32 vCPUs (AMD EPYC).", "the T-matrix, and the Boltzmann equation in phono3py, 2 runs: 293 to 294 s each on 16 vCPUs (Intel Xeon).", "the scattering's phase shifts, for any resonances, 2 runs: 75 to 76 s each on 16 vCPUs (Intel Xeon).", "HSE06 relaxation in VASP, 4 runs (64 atoms): 1,518 to 7,254 s each on 16 vCPUs (AMD EPYC, Intel Xeon).", "HSE06 single point, with the orbitals' phases, in VASP (64 atoms): 3,251 s on 16 vCPUs (AMD EPYC).", "HSE06 force constants in VASP, 5 runs (64 atoms): 8,118 to 10,996 s each on 16 vCPUs (AMD EPYC).", "PBEsol relaxation in VASP, 4 runs (64 atoms): 154 to 1,828 s each on 16 vCPUs (AMD EPYC, Intel Xeon)."]}